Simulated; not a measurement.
{"material": "amorphous SiO₂/largely crystalline HfO₂ with an oxide layer of 75% Al and 25% Ca", "family": "dipole layers between amorphous silica and largely crystalline hafnia", "design": {"dopant": "Ca", "codopant": "Al", "share": 75}, "added_cations_1e14_per_cm2": {"Al": 5.44, "Ca": 1.81}, "method": "Learned potentials made this structure. NEP89 quenched the two films, and PET-MAD relaxed them, and then, with every mass set to 25 u, melted the middle of the stack at 5000 K, held it at 3200 K for 4.5 ps, cooled it to 1400 K in 9 ps and then to 100 K, and relaxed it. r²SCAN at 500 eV (PAW, Γ point, dipole correction) then relaxed it for up to 12 steps, towards 0.12 eV/Å. Atoms tagged 0 stayed where the potentials put them, and those tagged 2 moved as one body. The undoped stacks' and crystalline oxides' values were calculated beforehand in the DFT code, with the same PAW files. A threshold shift is the vacuum step of a blank, which is the same stack with a layer of HfO₂, less this stack's.", "check_against_measurements": "This method missed its check: for six elements, differences between mean shifts were 0.32 V off, where 0.25 was allowed and predicting no change gives 0.44. That supports a large change's direction, and not its size. The other quantities are unchecked. Measured with Al alone, in other stacks: +40 mV for each 10¹⁴/cm² (Suarez-Segovia et al., IEEE Electron Device Letters), and +0.12 V for 0.56 nm of its oxide (Zheng et al., IEEE Transactions on Electron Devices, 2022). No measured shift was compared for Ca.", "limits": "There is no silicon channel, gate metal or fixed charge, and the layer was put at the interface by hand. The potentials have no explicit long-range electrostatics. PET-MAD's energies favour large dipoles more than r²SCAN's do, so it probably exaggerates differences between layers. The slab's free faces can set its gap. The melt's height is fixed by an assumed volume for each oxide, which the added thickness mostly repeats.", "note": "This is one small glass. Its step scatters from glass to glass by 0.6 to 1.2 V, depending on the layer, so only the mean of many is a prediction. A state's shares are as the DFT code divides it among the atoms, and another division would give other shares.", "zero_of_the_shifts": "The blank only adds HfO₂ to HfO₂, which should shift nothing, yet its vacuum step lies 0.26 ± 0.05 V from that of the stack with no layer, for an unknown cause. So the zero of these shifts is unsure by about that much, and those from the blank were mostly more negative than the measured ones. This layer's mean shift is negative from the blank and positive from the stack with no layer, so the calculation doesn't show which way it moves a threshold.", "threshold_shift_of_all_cells_V": {"mean": -0.211, "standard_error": 0.076, "cells": 126, "mean_from_the_stack_with_no_layer": 0.06}, "r2SCAN": {"vacuum_step_hafnia_less_silica_eV": -1.921, "slab_gap_eV": 3.793, "highest_filled_state_shares": {"Si": 0.04, "O": 0.94, "Hf": 0.0, "Al": 0.0, "Ca": 0.02}, "lowest_empty_state_shares": {"Si": 0.0, "O": 0.41, "Hf": 0.58, "Al": 0.0, "Ca": 0.0}, "threshold_shift_V": 0.517, "largest_force_left_eV_per_angstrom": 0.104, "dopants": {"Al": {"effective_coordination_number": 3.93, "oxygen_bond_angstrom": 1.759, "share_of_its_oxygens_on_Si": 0.48, "share_of_its_oxygens_on_Hf": 0.48}, "Ca": {"effective_coordination_number": 4.66, "oxygen_bond_angstrom": 2.357, "share_of_its_oxygens_on_Si": 0.7, "share_of_its_oxygens_on_Hf": 0.5}}, "Si_O_Si_bridges": 41, "oxygens_on_one_Si": 14, "O_O_bonds": 0}, "structure_from_the_learned_potentials": {"cell_angstrom": [10.5, 10.5, 28.0], "elements": "Si O Si O O Si Si O Si O O O O Si O Si O O O O Si O Si O O Si Si Si O O O O Si O O Si O O O Si O O O Si O Si O O O O O O O Si Si O O O O O O O Si Si Si O Si O O Si O O O Hf O O O Hf Hf O Hf O O O O O O O O O O Hf O O O Hf O O O Hf O O O O O Hf O O O Hf O Hf O Hf Hf O Hf O O O O O Hf Hf O Hf Hf O O O Hf O Hf Hf O O Hf O O O Hf O Hf Hf Al Al Ca Al O O O O O O O Ca O Al O O Al O Al", "tags": "0000110001101111111110100001111010101101010011010100110011100000000011001221112122121221222111111121221122212212212212111222111122122112212221111111111111111111111", "positions_angstrom": [[4.75, 7.036, 8.535], [2.42, 5.132, 5.789], [0.911, 1.338, 6.054], [9.968, 1.146, 5.285], [7.266, 2.058, 12.518], [7.486, 5.751, 9.239], [4.015, 5.354, 6.167], [6.361, 6.863, 8.745], [9.177, 10.267, 5.718], [10.308, 8.404, 9.71], [7.095, 4.74, 13.091], [8.077, 5.046, 7.888], [2.632, 1.362, 13.092], [2.977, 6.249, 16.138], [6.606, 4.992, 10.414], [9.896, 9.717, 10.653], [3.036, 4.758, 10.249], [8.63, 9.332, 11.56], [4.474, 0.139, 9.203], [2.214, 8.912, 9.073], [1.716, 4.757, 9.287], [4.184, 5.686, 7.776], [3.626, 9.329, 9.773], [8.884, 2.545, 8.0], [4.571, 6.675, 5.379], [6.017, 2.934, 6.142], [1.333, 4.062, 6.383], [6.186, 1.344, 11.471], [4.851, 5.41, 12.265], [6.785, 7.23, 12.002], [3.273, 9.472, 11.423], [9.097, 10.41, 7.358], [9.791, 5.06, 11.071], [2.568, 8.235, 5.398], [1.955, 7.048, 15.205], [8.727, 3.839, 7.027], [0.573, 10.237, 11.604], [6.624, 1.538, 9.883], [7.56, 3.459, 5.937], [3.291, 5.197, 11.808], [10.188, 4.301, 6.389], [4.793, 2.171, 11.741], [1.618, 2.688, 5.548], [0.97, 7.788, 8.751], [1.44, 6.293, 8.871], [8.104, 3.406, 12.873], [4.386, 8.223, 7.475], [8.968, 3.726, 11.571], [6.209, 0.022, 7.394], [9.606, 0.562, 9.722], [0.701, 8.116, 7.216], [10.209, 9.089, 5.198], [0.43, 4.324, 10.142], [3.744, 2.491, 12.945], [6.171, 10.5, 5.764], [0.667, 1.459, 7.654], [8.861, 6.011, 10.077], [2.936, 3.893, 12.72], [4.325, 7.798, 9.903], [5.818, 1.536, 5.303], [7.659, 10.104, 5.188], [1.819, 3.884, 7.904], [4.148, 8.184, 5.852], [5.887, 1.155, 8.504], [1.2, 8.951, 5.912], [4.926, 4.071, 5.749], [9.696, 1.158, 8.244], [5.078, 9.391, 5.263], [2.592, 6.588, 12.174], [6.394, 5.693, 11.872], [1.77, 10.483, 5.924], [5.759, 2.565, 7.713], [3.885, 8.787, 17.954], [4.302, 2.371, 22.388], [0.301, 9.375, 20.799], [4.213, 4.052, 18.228], [8.969, 9.186, 17.144], [5.523, 9.435, 18.726], [6.968, 7.621, 21.285], [8.93, 0.781, 15.519], [4.304, 5.87, 22.387], [3.158, 0.622, 22.809], [4.505, 6.819, 16.262], [5.6, 7.62, 22.757], [3.203, 4.704, 15.594], [0.304, 5.873, 20.799], [5.552, 9.374, 20.801], [4.632, 7.948, 13.722], [0.349, 4.121, 22.754], [8.078, 2.371, 20.996], [8.08, 5.872, 20.994], [2.38, 3.696, 17.198], [6.505, 7.534, 18.985], [6.493, 9.705, 16.981], [1.435, 3.904, 19.018], [5.563, 5.594, 18.614], [4.27, 10.294, 15.646], [6.791, 0.717, 19.161], [8.408, 4.122, 22.807], [0.308, 6.021, 18.646], [5.549, 2.372, 20.8], [3.16, 7.622, 22.808], [9.429, 4.518, 19.004], [1.383, 7.745, 19.182], [0.298, 2.37, 20.796], [9.553, 2.37, 22.384], [3.157, 4.122, 22.812], [1.258, 9.463, 16.69], [5.599, 4.12, 22.757], [9.556, 9.37, 22.387], [4.3, 0.66, 18.863], [9.553, 5.87, 22.384], [0.352, 0.622, 22.756], [8.15, 7.074, 17.404], [1.716, 4.122, 21.283], [2.83, 9.372, 20.997], [2.863, 10.443, 17.534], [5.552, 5.871, 20.8], [2.168, 9.191, 13.665], [0.49, 2.949, 16.652], [2.142, 5.822, 17.489], [8.41, 0.623, 22.812], [4.304, 9.372, 22.386], [6.966, 0.622, 21.286], [6.946, 9.425, 13.969], [0.067, 9.295, 18.646], [5.468, 8.637, 15.296], [8.574, 2.592, 17.3], [2.827, 2.372, 20.998], [2.831, 5.87, 20.997], [5.352, 2.364, 18.666], [5.6, 0.623, 22.758], [1.716, 0.621, 21.282], [8.607, 9.3, 15.08], [9.82, 6.175, 16.81], [8.078, 9.372, 21.003], [1.718, 7.621, 21.283], [1.581, 0.32, 19.024], [8.409, 7.619, 22.811], [0.351, 7.623, 22.755], [6.966, 4.121, 21.283], [6.569, 4.016, 19.225], [7.963, 0.658, 17.466], [10.123, 2.772, 18.731], [2.046, 10.422, 12.384], [3.254, 8.103, 12.692], [10.383, 6.002, 14.432], [7.054, 8.974, 12.18], [10.176, 8.347, 14.523], [9.395, 7.54, 18.988], [3.242, 1.907, 16.772], [6.011, 10.279, 11.696], [8.95, 3.373, 14.298], [6.778, 5.57, 17.115], [9.513, 0.66, 18.759], [5.494, 4.885, 14.945], [7.41, 7.661, 15.619], [4.662, 1.511, 15.698], [6.006, 1.922, 16.805], [4.66, 2.606, 14.336], [1.303, 8.674, 15.088], [10.262, 5.841, 12.351], [9.433, 2.502, 15.744]]}, "structure_after_r2SCAN": {"cell_angstrom": [10.5, 10.5, 28.0], "elements": "Si O Si O O Si Si O Si O O O O Si O Si O O O O Si O Si O O Si Si Si O O O O Si O O Si O O O Si O O O Si O Si O O O O O O O Si Si O O O O O O O Si Si Si O Si O O Si O O O Hf O O O Hf Hf O Hf O O O O O O O O O O Hf O O O Hf O O O Hf O O O O O Hf O O O Hf O Hf O Hf Hf O Hf O O O O O Hf Hf O Hf Hf O O O Hf O Hf Hf O O Hf O O O Hf O Hf Hf Al Al Ca Al O O O O O O O Ca O Al O O Al O Al", "tags": "0000110001101111111110100001111010101101010011010100110011100000000011001221112122121221222111111121221122212212212212111222111122122112212221111111111111111111111", "positions_angstrom": [[4.75, 7.036, 8.535], [2.42, 5.132, 5.789], [0.911, 1.338, 6.054], [9.968, 1.146, 5.285], [7.186, 1.881, 12.449], [7.445, 5.709, 9.219], [4.015, 5.354, 6.167], [6.361, 6.863, 8.745], [9.177, 10.267, 5.718], [10.303, 8.377, 9.712], [7.11, 4.559, 12.953], [8.077, 5.046, 7.888], [2.563, 1.209, 13.072], [2.932, 5.872, 15.877], [6.526, 4.866, 10.3], [9.823, 9.672, 10.631], [3.044, 4.631, 10.177], [8.518, 9.236, 11.458], [4.446, 0.165, 9.162], [2.202, 8.926, 9.015], [1.704, 4.739, 9.266], [4.184, 5.686, 7.776], [3.61, 9.348, 9.712], [8.884, 2.545, 8.0], [4.571, 6.675, 5.379], [6.017, 2.934, 6.142], [1.333, 4.062, 6.383], [6.114, 1.195, 11.395], [4.828, 5.191, 12.238], [6.737, 7.056, 11.874], [3.183, 9.44, 11.338], [9.097, 10.41, 7.358], [9.735, 4.898, 10.972], [2.568, 8.235, 5.398], [1.923, 6.704, 14.968], [8.727, 3.839, 7.027], [0.427, 10.171, 11.677], [6.658, 1.464, 9.865], [7.56, 3.459, 5.937], [3.27, 5.035, 11.738], [10.188, 4.301, 6.389], [4.702, 2.007, 11.602], [1.618, 2.688, 5.548], [0.97, 7.788, 8.751], [1.456, 6.299, 8.92], [8.084, 3.207, 12.706], [4.386, 8.223, 7.475], [8.902, 3.532, 11.376], [6.209, 0.022, 7.394], [9.604, 0.538, 9.718], [0.701, 8.116, 7.216], [10.209, 9.089, 5.198], [0.39, 4.242, 10.029], [3.68, 2.318, 12.828], [6.171, 10.5, 5.764], [0.667, 1.459, 7.654], [8.796, 5.938, 10.097], [2.869, 3.715, 12.602], [4.31, 7.811, 9.892], [5.818, 1.536, 5.303], [7.659, 10.104, 5.188], [1.819, 3.884, 7.904], [4.148, 8.184, 5.852], [5.887, 1.155, 8.504], [1.2, 8.951, 5.912], [4.926, 4.071, 5.749], [9.696, 1.158, 8.244], [5.078, 9.391, 5.263], [2.559, 6.432, 12.028], [6.351, 5.519, 11.782], [1.77, 10.483, 5.924], [5.759, 2.565, 7.713], [3.876, 8.393, 17.567], [4.263, 1.93, 22.08], [0.263, 8.933, 20.491], [4.193, 3.663, 17.91], [8.938, 8.797, 16.831], [5.48, 9.025, 18.432], [6.929, 7.18, 20.977], [8.942, 0.402, 15.219], [4.266, 5.428, 22.079], [3.12, 0.18, 22.502], [4.47, 6.411, 15.976], [5.562, 7.178, 22.449], [3.127, 4.337, 15.314], [0.265, 5.432, 20.491], [5.514, 8.932, 20.493], [4.582, 7.768, 13.452], [0.31, 3.679, 22.446], [8.039, 1.93, 20.688], [8.041, 5.43, 20.686], [2.342, 3.309, 16.898], [6.469, 7.113, 18.685], [6.476, 9.293, 16.718], [1.436, 3.453, 18.728], [5.541, 5.16, 18.319], [4.243, 9.968, 15.383], [6.752, 0.288, 18.865], [8.37, 3.68, 22.499], [0.233, 5.611, 18.355], [5.511, 1.931, 20.493], [3.121, 7.181, 22.501], [9.42, 4.06, 18.74], [1.341, 7.321, 18.879], [0.26, 1.929, 20.488], [9.515, 1.929, 22.076], [3.119, 3.68, 22.504], [1.196, 9.085, 16.441], [5.561, 3.679, 22.449], [9.518, 8.929, 22.08], [4.255, 0.221, 18.592], [9.514, 5.429, 22.076], [0.313, 0.181, 22.448], [8.076, 6.718, 17.104], [1.678, 3.68, 20.975], [2.791, 8.931, 20.689], [2.841, 10.061, 17.228], [5.514, 5.429, 20.492], [2.1, 8.968, 13.524], [0.481, 2.539, 16.353], [2.074, 5.424, 17.212], [8.372, 0.182, 22.504], [4.265, 8.93, 22.078], [6.928, 0.18, 20.978], [6.861, 9.192, 13.795], [0.035, 8.892, 18.34], [5.425, 8.292, 15.067], [8.571, 2.18, 17.012], [2.788, 1.931, 20.69], [2.792, 5.429, 20.689], [5.29, 1.947, 18.373], [5.561, 0.182, 22.45], [1.678, 0.179, 20.974], [8.583, 8.928, 14.777], [9.728, 5.759, 16.55], [8.04, 8.93, 20.695], [1.68, 7.18, 20.975], [1.546, -0.089, 18.734], [8.371, 7.177, 22.503], [0.312, 7.181, 22.447], [6.927, 3.68, 20.975], [6.532, 3.572, 18.916], [7.939, 0.261, 17.177], [10.122, 2.331, 18.431], [1.956, 10.29, 12.351], [3.193, 7.972, 12.478], [10.377, 5.543, 14.326], [6.939, 8.806, 12.02], [10.124, 7.912, 14.272], [9.341, 7.14, 18.69], [3.26, 1.535, 16.545], [5.906, 10.128, 11.564], [8.974, 3.113, 14.09], [6.748, 5.171, 16.817], [9.467, 0.237, 18.487], [5.501, 4.553, 14.767], [7.368, 7.282, 15.296], [4.658, 1.164, 15.437], [6.01, 1.502, 16.545], [4.66, 2.367, 14.17], [1.22, 8.293, 14.849], [10.249, 5.596, 12.27], [9.426, 2.114, 15.461]]}, "run_times": ["melt and quench of 2 cells with the learned potential PET-MAD, 64 runs (163 atoms): 1,989 to 5,285 s each on 4 vCPUs (AMD EPYC, Intel Xeon).", "r²SCAN relaxation, 127 runs (163 atoms): 100 to 832 s each on 16 vCPUs (AMD EPYC, Intel Xeon).", "HSE06 single point, 4 runs (163 atoms): 403 to 799 s each on 16 vCPUs (AMD EPYC, Intel Xeon)."]}